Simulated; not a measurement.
{"formula": "WMoNi2P4", "space_group": "P-6m2", "property": "orbital make-up of the electronic states", "method": {"name": "r²SCAN, with Löwdin's projections of the states", "program": "our DFT code", "known_error": "In our tests on 61 crystals, our DFT code and VASP agreed within 0.05 eV on a centre and 1 point on a share nine times in ten, but another choice of orbitals often changes a share by 10 to 60% of itself, and typically moves a centre by 0.1 eV, or by 0.3 for an early metal's d and 0.7 for a metal's p."}, "notes": ["Our DFT code projects the states on free atoms' orbitals, made orthogonal by Löwdin's method, and our own script averages over energy, so counts and shares are approximate.", "A shell's centre is the mean energy of the middle 80% of its filled states, over all its element's atoms, and its marks are the means around their 10% and 90% points. Its count includes its share of the bonds, so a formally empty shell has one too.", "Energies are from the Fermi level, and states are counted down to −12 eV, or −17 for W 5d, Mo 4d and P 3p. A shell may have gaps between its marks, so its centre is a mean and needn't be a level. Weight in a distant band can pull a mark far out, and the centre too.", "Densities of states are of both spins, and are converged to about 5%, except beside narrow peaks and in dips. Those at the Fermi level are averaged over about 0.1 eV, so beside a steep edge they take in its tail.", "The rest of the states lies in shells that aren't named, such as most elements' outer s, or in no orbital, as between the atoms. Most metals' empty p shells aren't projected on, so their neighbours' counts and shares take in part of that weight.", "These states are calculated without spin–orbit coupling, which would split W 5d."], "structure": {"cell": {"a": 3.331, "c": 11.153}, "sites": [["W", "1a", 0, 0, 0], ["Mo", "1b", 0, 0, 0.5], ["Ni", "2g", 0, 0, 0.2505], ["P", "2h", "1/3", "2/3", 0.138], ["P", "2i", "2/3", "1/3", 0.3627]], "relaxed_in": "r²SCAN", "starting_structure": "a calculated one from the Open Quantum Materials Database"}, "values": {"filled_shells": {"W 5d": {"electrons_per_atom": 5.2, "centre_eV": -3.87, "lower_mark_eV": -8.8, "upper_mark_eV": -1.3}, "Mo 4d": {"electrons_per_atom": 5.5, "centre_eV": -3.59, "lower_mark_eV": -8.2, "upper_mark_eV": -1.2}, "Ni 3d": {"electrons_per_atom": 8.8, "centre_eV": -3.14, "lower_mark_eV": -5.3, "upper_mark_eV": -1.5}, "P 3p": {"electrons_per_atom": 3.6, "centre_eV": -5.1, "lower_mark_eV": -7.8, "upper_mark_eV": -1.9}}, "states_at_the_fermi_level_per_eV_per_atom": 0.25, "mean_states_per_eV_per_atom_in_ranges_from_the_fermi_level": {"−1.5 to 0 eV": 0.35, "−0.3 to 0 eV": 0.21, "0 to 0.3 eV": 0.29, "0 to 1.5 eV": 0.44}, "shares_at_the_fermi_level_percent": {"Ni 3d": 30, "P 3p": 25, "Mo 4d": 19, "W 5d": 15, "the rest": 11}, "states_at_the_fermi_level_per_eV_per_atom_of_its_element": {"W 5d": 0.3, "Mo 4d": 0.37, "Ni 3d": 0.3, "P 3p": 0.12}}, "ground_state": {"method": "r²SCAN", "program": "our DFT code", "energy_above_hull_meV_per_atom": 0, "magnetic_order": "none"}, "notes_on_the_results": {"notes": ["Within 1.5 eV of the Fermi level the density of states, per eV and atom and averaged over about 0.1 eV, is highest (0.65) at +1.45 eV. Within 1.5 eV of the Fermi level it is lowest (0.20) at −0.20 eV."]}, "run_times": {"this_property": ["Our DFT code, r²SCAN single point with density of states (8 atoms, 576 k-points, 3,174-point k-mesh for the density of states): 57 s on 4 vCPUs (AMD EPYC)."]}}